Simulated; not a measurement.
{"formula": "ZnGa6Sn", "space_group": "P-1", "property": "Bader charges", "method": {"name": "r²SCAN, with Bader's analysis of the density", "program": "our DFT code", "known_error": "In our tests on over 100 crystals, our DFT code's and VASP's mean charges of an element differed by 0.01 e in the median, and by about 0.3 e at most, in perchlorates, where our DFT code's match a calculation with all the electrons."}, "notes": ["A Bader charge is not an oxidation state: in a salt it's usually smaller, and in an alloy it also counts how the atoms share the space.", "Our own script averages the atoms' charges, and gives any maximum of the density on a bond between two like atoms of a non-metal or metalloid to those atoms.", "Electrons between the atoms, as in an electride, count as an atom's unless the density has a maximum there.", "The values leave out spin–orbit coupling.", "The remaining notes are on the crystal's structure and ground state.", "r²SCAN puts grey tin, the reference for Sn, about 0.1 eV per atom too far below white tin, the metal (against the real difference in Mehl et al., arXiv:2010.07168). So a metal's formation energy can be about 0.1 eV too high for each Sn atom, as our fit to measured intermetallics also finds, with a wide scatter. That changes its energy above the hull only where elemental Sn is a competing phase."], "structure": {"cell": {"a": 4.289, "b": 5.571, "c": 7.32, "alpha": 62.26, "beta": 85.97, "gamma": 84.3}, "sites": [["Zn", "1a", 0, 0, 0], ["Ga", "2i", 0.2509, 0.6423, 0.8785], ["Ga", "2i", 0.2528, 0.0961, 0.3676], ["Ga", "2i", 0.4998, 0.2403, 0.7944], ["Sn", "1g", 0, 0.5, 0.5]], "relaxed_in": "r²SCAN", "starting_structure": "a calculated one from the Alexandria database"}, "values": {"mean_charges_e": {"Zn": 0.01, "Ga": -0.02, "Sn": 0.11}, "mean_basin_volumes_Å3": {"Zn": 16.0, "Ga": 18.9, "Sn": 24.8}}, "ground_state": {"method": "r²SCAN", "program": "our DFT code", "energy_above_hull_meV_per_atom": 115, "magnetic_order": "none"}, "run_times": {"this_property": ["Our DFT code, r²SCAN single point with Bader charges (8 atoms, 576 k-points): 19 s on 16 vCPUs (AMD EPYC)."]}}